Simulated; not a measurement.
{"formula": "LaRh2GaSn", "space_group": "P4/nmm", "property": "electric field gradients and quadrupole couplings", "method": {"name": "r²SCAN", "program": "dft", "known_error": "In our tests on 74 crystals, 83 quadrupole couplings of various elements lay typically 10% from the measured ones, and within 25% four times in five, though small ones can be far off."}, "notes": ["The gradients are for atoms at rest. Vzz is the tensor's principal value of largest size. A coupling is the size of eQVzz/h, for the isotope's tabulated quadrupole moment Q (Stone, IAEA, INDC(NDS)-0833, 2021). A site's number counts its element's sites in the structure's order.", "Spin–orbit coupling is left out, which can move the gradients at and beside Sn. In our tests it moved some heavy elements' by next to nothing, and Bi's in Bi₂Se₃ by over half."], "caution": "Some of these results are doubtful; see the notes after them.", "values": {"sites": {"La": {"Vzz_1e21_V_per_m2": -1.83, "asymmetry": 0.0, "isotope": "139La", "quadrupole_coupling_size_MHz": 9.1, "highest_NQR_line_MHz": 1.95}, "Rh1": {"Vzz_1e21_V_per_m2": -0.91, "asymmetry": 0.0}, "Rh2": {"Vzz_1e21_V_per_m2": -3.06, "asymmetry": 0.0}, "Ga": {"Vzz_1e21_V_per_m2": 2.43, "asymmetry": 0.0, "Vzz_axis": "along c", "isotope": "69Ga", "quadrupole_coupling_size_MHz": 10.1, "highest_NQR_line_MHz": 5.03}, "Sn": {"Vzz_1e21_V_per_m2": -4.78, "asymmetry": 0.0}}}, "structure": {"origin_choice": 2, "cell": {"a": 4.446, "c": 10.32}, "sites": [["La", "2c", 0.25, 0.25, 0.2549], ["Rh", "2a", 0.75, 0.25, 0], ["Rh", "2c", 0.25, 0.25, 0.6094], ["Ga", "2b", 0.75, 0.25, 0.5], ["Sn", "2c", 0.25, 0.25, 0.8637]], "relaxed_in": "r²SCAN", "starting_structure": "a calculated one from the Open Quantum Materials Database"}, "ground_state": {"method": "r²SCAN", "program": "dft", "energy_above_hull_meV_per_atom": 33, "magnetic_order": "none"}, "notes_on_the_results": {"notes": ["By Löwdin's projections, Ga's p orbital along the axis of Vzz holds 0.70 electrons, and the two across it 0.70 each on average. These counts move charge from anions to cations, so they compare only between sites with like neighbours, and to about 0.03 electron. In our tests an imbalance of under 0.2 electron followed the gradient poorly.", "At La, Rh1, Rh2 and Sn, a coarser mesh of k-points may change the gradient by up to a quarter, or by 0.04 × 10²¹ V/m² where it is small."]}, "run_times": {"this_property": ["r²SCAN single point with electric field gradients, 2 runs (10 atoms): 14 s (968 k-points) and 19 s (1,960 k-points) on 16 vCPUs (AMD EPYC).", "r²SCAN single point (10 atoms, 432 k-points): 33 s on 4 vCPUs (AMD EPYC).", "Together these used 11 vCPU-minutes."]}}